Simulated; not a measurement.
{"formula": "Ag2RhF6", "space_group": "P4_2/mnm", "property": "magnetic ground state among collinear orders", "method": {"name": "r²SCAN", "program": "dft", "known_error": "On oxides and halides that come out as metals without a U in our tests, it told rightly whether a magnet has a net moment or is an antiferromagnet in 25 of 44, and gave moments to 32 of 38 that have no magnetic order. Its competing phases and elements may have used one too. Put on one zero, their energies agreed within 0.13 meV per atom in nine of ten, but about one magnetic run in fifty ended in another state."}, "notes": ["The moments are spins alone, and a site's is that within a sphere whose radius is about 0.4 of its atom's shortest bond. That holds only a third to three quarters of a 4d or 5d ion's spin.", "A label such as F1 counts that element's sites, in the structure's order.", "Without a U, r²SCAN can turn an insulating oxide or halide with moments into a metal.", "r²SCAN can give a metal moments that are too large, or that the real one lacks, and can choose the wrong order."], "caution": "Some of these results are doubtful; see the notes after them.", "values": {"magnetic_order": "ferromagnetic", "kind_of_order_is_decided_in_this_method": true, "net_moment_μB_per_formula_unit": 1.0, "magnetisation_T": 0.087, "site_moments_μB": {"Ag": 0.14, "Rh": 0.37, "F1": 0.05, "F2": 0.04}, "spin_polarisation_at_fermi_level_percent": -100, "whole_band_gap_of_the_insulating_spin_eV": 2.21, "list_of_orders": [{"order": "parallel spins", "energy_meV_per_magnetic_atom": 0}, {"order": "spins opposed in none of the Rh–Rh pairs at 5.06 Å and half at 6.32 Å", "energy_meV_per_magnetic_atom": 9.9}, {"order": "spins opposed in all of the Rh–Rh pairs at 5.06 Å and half at 6.32 Å", "energy_meV_per_magnetic_atom": 19.6}, {"order": "spins opposed in none of the Rh–Rh pairs at 5.06 Å and all at 6.32 Å", "energy_meV_per_magnetic_atom": 20}]}, "structure": {"cell": {"a": 5.062, "c": 10.425}, "sites": [["Ag", "4e", 0, 0, 0.3369], ["Rh", "2a", 0, 0, 0], ["F", "4f", 0.2708, 0.2708, 0], ["F", "8j", 0.3196, 0.3196, 0.3592]], "relaxed_in": "r²SCAN", "starting_structure": "a calculated one from the Open Quantum Materials Database"}, "ground_state": {"method": "r²SCAN", "program": "dft", "energy_above_hull_meV_per_atom": 0}, "notes_on_the_results": {"notes": ["By their coarse meshes of k-points, the list's energies can be several meV off.", "The polarisation is averaged over about 0.1 eV, and is negative since it favours the minority spin.", "This is the lowest state found from ten collinear starts. The list's distances and energies, per Rh, are from rougher runs with fewer k-points, on the structure relaxed from parallel spins. With the two compared states relaxed and with the full k-points, the best other state of short period lies 15.9 meV per Rh higher. An order that turns over less often, as with two layers up and two down, lies closer to parallel spins, at +9.7 meV per Rh with the full k-points, but isn't counted as the best other state. The list leaves out further states, from +24 up.", "It is a half-metal, with its gap in the majority spin.", "The ground state leaves out spin–orbit coupling, which is strong on Rh, and can change or remove the moments, and with them the order and any gap."]}}